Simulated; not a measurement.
{"formula": "Na3Mg2OsO6", "space_group": "C2/m", "property": "refractive index and optical absorption", "method": {"name": "r²SCAN by independent particles, moved to HSE06's gap, without excitons, local fields, phonons or spin–orbit coupling", "program": "dft", "known_error": "We have no test on magnets, and in our tests on 54 other crystals with direct gaps over 1.2 eV, it missed the refractive index measured below the gap by 3% on average."}, "notes": ["In a magnet one shift for all transitions is crude, and those within an ion's own shell, which colour many such crystals, are missing. If p, d or f levels of Os form a band edge, spin–orbit coupling mixes them, which can brighten a weak or forbidden transition, though not one that parity forbids, and can shrink the spread between polarisations.", "Spin–orbit coupling, which is left out, may change the gap and this spectrum.", "The onsets share the error of HSE06's gap. In our one test on a magnet of a 4d or 5d metal HSE06's gap was about 2 eV wider than the measured one, and in 44 magnetic insulators of 3d metals it missed by 0.7 eV on average.", "The remaining notes are on the crystal's structure and ground state.", "With spin–orbit coupling a gap in r²SCAN is usually too narrow, so it needn't be nearer the real one than the gap without.", "The magnetic orders were compared without spin–orbit coupling, which is strong on Os, and can change which is lowest.", "r²SCAN can choose the wrong magnetic order, or give one to a crystal that really has none."], "caution": "The crystal's structure or ground state is in some doubt; see the notes after the results.", "values": {"refractive_index_at_long_wavelengths": 1.94, "electronic_permittivity": 3.75, "refractive_index_at_589_nm": 2.01, "refractive_index_at_589_nm_by_polarisation": {"perpendicular to the ab plane": 1.92, "along a": 2.04, "along b": 2.08}, "birefringence_at_long_wavelengths": 0.116, "birefringence_at_589_nm": 0.16, "abbe_number": 13, "onset_of_direct_absorption_at_1_per_μm_eV": 2.95, "onset_above_band_gap_eV": 0.1, "onset_of_direct_absorption_at_10_per_μm_eV": 3.16, "direct_absorption_at_589_nm_per_μm": 0, "efficiency_of_an_ideal_solar_cell_0.5_μm_thick_by_direct_absorption_percent": 4.1}, "structure": {"cell": {"a": 5.286, "b": 9.15, "c": 5.606, "beta": 108.4}, "sites": [["Na", "2a", 0, 0, 0], ["Na", "4g", 0, 0.3299, 0], ["Mg", "4h", 0, 0.1665, 0.5], ["Os", "2d", 0, 0.5, 0.5], ["O", "4i", 0.2512, 0, 0.7022], ["O", "8j", 0.2262, 0.3415, 0.7032]], "relaxed_in": "r²SCAN", "starting_structure": "a calculated one, made by putting other elements into a structure from the Materials Project or the Crystallography Open Database and relaxing it with the learned potential PET-OMat"}, "ground_state": {"method": "r²SCAN", "program": "dft", "energy_above_hull_meV_per_atom": 0, "magnetic_order": "antiferromagnetic"}, "notes_on_the_results": {"notes": ["Every transition is moved up by 1.28 eV, which makes the least direct gap 2.92 eV, as in HSE06. The band gap in HSE06 is 2.85 eV, and without phonons nothing is absorbed between the two.", "The transition across r²SCAN's least direct gap is forbidden or nearly so: its Kane energy 2|p|²/m is under 0.01 eV. No transition at that point up to 3.0 eV higher has a mean Kane energy of 1 eV.", "Some polarisation reaches 1 per μm at 2.94 eV, and at 3.11 eV all of them do, a spread of 0.17 eV. The first polarisation lies along b and the last nearly perpendicular to the ab plane, 90° apart.", "Up to 10 eV, the mean ε₂, smoothed by 0.1 eV, has peaks of 2.2 at 3.3 eV, 4.1 at 5.2 eV, 0.95 at 6.8 eV and 5.4 at 8.4 eV.", "Sunlight (AM1.5G) offers 2.7 mA/cm² above the band gap of 2.85 eV, of which a film 500 nm thick on a mirror, with no reflection at its front, absorbs 1.8 by direct transitions. With only the radiative loss of a perfect absorber with that gap, a film's efficiency would be 4.1%.", "The remaining notes are on the crystal's structure and ground state.", "A non-collinear magnetic order, of which none was calculated, is likely to be lower.", "Without a U, the gap in r²SCAN of a compound with moments on an open d shell can be several times too narrow."]}, "run_times": {"this_property": ["HSE06 single point with band energies (24 atoms, 36 k-points, bands at 5 k-points, spin-polarised): 38 s on 16 vCPUs (AMD EPYC).", "r²SCAN single point with independent-particle optics (24 atoms, 144 k-points, 170 bands, k·p interpolation between the k-points, spin-polarised): 96 s on 16 vCPUs (Intel Xeon).", "r²SCAN single point with independent-particle optics (24 atoms, 144 k-points, 1 k-point for the optics, 43 empty bands, spin-polarised): 31 s on 16 vCPUs (Intel Xeon).", "Together these used 44 vCPU-minutes."]}}